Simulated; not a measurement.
{"material": "amorphous SiO₂/largely crystalline HfO₂ with an oxide layer of 75% Ge and 25% Ti", "family": "dipole layers between amorphous silica and largely crystalline hafnia", "design": {"dopant": "Ge", "codopant": "Ti", "share": 25}, "added_cations_1e14_per_cm2": {"Ge": 5.44, "Ti": 1.81}, "method": "Learned potentials made this structure. NEP89 quenched the two films, and PET-MAD relaxed them, and then, with every mass set to 25 u, melted the middle of the stack at 5000 K, held it at 3200 K for 4.5 ps, cooled it to 1400 K in 9 ps and then to 100 K, and relaxed it. r²SCAN at 500 eV (PAW, Γ point, dipole correction) then relaxed it for up to 12 steps, towards 0.12 eV/Å. Atoms tagged 0 stayed where the potentials put them, and those tagged 2 moved as one body. The undoped stacks' and crystalline oxides' values were calculated beforehand in the DFT code, with the same PAW files. A threshold shift is the vacuum step of a blank, which is the same stack with a layer of HfO₂, less this stack's.", "check_against_measurements": "This method missed its check: for six elements, differences between mean shifts were 0.32 V off, where 0.25 was allowed and predicting no change gives 0.44. That supports a large change's direction, and not its size. The other quantities are unchecked. No measured shift was compared for Ge. Measured with Ti alone, in other stacks: about +0.25 V for 1 nm of its oxide (Maeng et al., Applied Physics Letters 96, 082905, 2010).", "limits": "There is no silicon channel, gate metal or fixed charge, and the layer was put at the interface by hand. The potentials have no explicit long-range electrostatics. PET-MAD's energies favour large dipoles more than r²SCAN's do, so it probably exaggerates differences between layers. The slab's free faces can set its gap. The melt's height is fixed by an assumed volume for each oxide, which the added thickness mostly repeats.", "note": "This is one small glass. Its step scatters from glass to glass by 0.6 to 1.2 V, depending on the layer, so only the mean of many is a prediction. A state's shares are as the DFT code divides it among the atoms, and another division would give other shares.", "zero_of_the_shifts": "The blank only adds HfO₂ to HfO₂, which should shift nothing, yet its vacuum step lies 0.26 ± 0.05 V from that of the stack with no layer, for an unknown cause. So the zero of these shifts is unsure by about that much, and those from the blank were mostly more negative than the measured ones. This layer's mean shift is negative from the blank and positive from the stack with no layer, so the calculation doesn't show which way it moves a threshold.", "threshold_shift_of_all_cells_V": {"mean": -0.03, "standard_error": 0.064, "cells": 124, "mean_from_the_stack_with_no_layer": 0.237}, "r2SCAN": {"vacuum_step_hafnia_less_silica_eV": -1.315, "slab_gap_eV": 3.679, "highest_filled_state_shares": {"O": 0.95, "Si": 0.0, "Hf": 0.04, "Ge": 0.0, "Ti": 0.0}, "lowest_empty_state_shares": {"O": 0.22, "Si": 0.0, "Hf": 0.07, "Ge": 0.01, "Ti": 0.71}, "threshold_shift_V": -0.629, "largest_force_left_eV_per_angstrom": 0.069, "dopants": {"Ge": {"effective_coordination_number": 4.11, "oxygen_bond_angstrom": 1.767, "share_of_its_oxygens_on_Si": 0.35, "share_of_its_oxygens_on_Hf": 0.61}, "Ti": {"effective_coordination_number": 4.01, "oxygen_bond_angstrom": 1.834, "share_of_its_oxygens_on_Si": 0.22, "share_of_its_oxygens_on_Hf": 0.67}}, "Si_O_Si_bridges": 42, "oxygens_on_one_Si": 12, "O_O_bonds": 0}, "structure_from_the_learned_potentials": {"cell_angstrom": [10.5, 10.5, 29.0], "elements": "O O O O O Si Si O Si Si Si Si O O O O O O Si O O O Si O Si Si O Si Si O O O O O O Si O O O O Si O O O O Si Si Si O O O Si Si Si O O O O O O O Si O O O Si O O Si Si O O Hf Hf O Hf Hf O Hf O O O O O Hf O O O O Hf O O Hf Hf Hf Hf Hf O Hf O O Hf Hf O O O O O O O O Hf O O Hf O Hf O O O O O Hf O O Hf O O O O O Hf O O O O Hf O Hf O O O Hf O O O O O Ge O O Ti O Ge O O O O Ge O O Ge Ti O Ge Ge O O", "tags": "111000101010110100111100010011000101110011101011010100111101110001110000212121122211121111122121111122212111222222222221211111122122211121121222111111111111111111111111", "positions_angstrom": [[7.159, 0.598, 9.653], [1.153, 7.988, 9.534], [9.811, 5.723, 12.702], [3.056, 2.138, 5.266], [9.836, 2.84, 7.559], [6.588, 8.017, 8.516], [8.771, 5.57, 11.463], [6.633, 6.939, 7.312], [2.744, 8.262, 9.313], [5.746, 5.693, 6.824], [4.327, 3.654, 10.89], [9.728, 3.36, 6.005], [9.289, 9.895, 10.506], [5.082, 9.18, 13.008], [7.892, 8.933, 8.361], [2.778, 9.927, 12.853], [4.562, 0.267, 6.434], [6.863, 2.815, 7.499], [5.833, 6.34, 11.198], [0.777, 3.653, 11.937], [6.724, 2.221, 11.764], [6.218, 7.373, 9.983], [1.737, 2.535, 6.1], [1.404, 1.349, 7.176], [3.181, 6.99, 6.679], [0.473, 6.539, 9.823], [0.522, 5.616, 8.508], [4.098, 9.515, 7.3], [8.915, 10.37, 12.019], [4.853, 0.338, 11.106], [2.936, 9.624, 8.452], [5.341, 8.984, 8.19], [10.031, 4.957, 6.13], [9.326, 1.438, 12.231], [1.696, 6.51, 6.278], [1.43, 2.639, 10.838], [3.525, 8.528, 10.744], [3.442, 7.656, 14.444], [3.284, 7.019, 8.314], [5.412, 4.876, 8.185], [4.005, 9.649, 11.835], [0.567, 2.041, 9.603], [4.852, 5.17, 10.693], [1.871, 3.975, 6.869], [4.386, 3.266, 12.444], [6.883, 3.196, 5.904], [0.831, 5.209, 12.401], [4.386, 2.686, 13.973], [3.531, 8.483, 6.178], [4.604, 3.913, 14.999], [0.426, 2.668, 5.144], [4.882, 7.731, 13.78], [5.512, 3.273, 8.299], [0.095, 1.511, 8.132], [9.399, 6.487, 10.261], [7.283, 6.006, 11.825], [1.365, 5.982, 11.065], [8.685, 3.98, 11.127], [6.562, 4.777, 5.775], [2.814, 3.354, 10.354], [7.258, 10.273, 12.14], [8.457, 10.222, 9.143], [9.449, 0.382, 8.034], [4.343, 6.039, 6.099], [8.344, 2.953, 5.297], [6.423, 0.788, 11.103], [5.295, 2.837, 9.834], [5.04, 6.736, 12.554], [0.892, 5.282, 6.97], [4.426, 1.811, 6.057], [4.299, 2.592, 7.48], [5.72, 2.302, 5.209], [7.456, 1.751, 23.426], [0.62, 3.234, 19.783], [2.203, 0.608, 23.845], [0.324, 8.231, 19.649], [3.956, 1.758, 23.425], [5.75, 9.233, 20.152], [9.206, 5.579, 18.089], [2.2, 5.861, 23.853], [0.453, 3.011, 21.847], [9.203, 8.301, 23.794], [4.428, 1.206, 18.855], [3.878, 9.22, 18.209], [3.901, 3.074, 19.593], [5.708, 0.607, 23.848], [7.477, 0.958, 18.631], [8.023, 8.855, 15.745], [10.296, 2.983, 15.521], [5.78, 10.3, 18.315], [9.157, 6.96, 19.728], [0.451, 5.536, 22.038], [3.951, 7.011, 23.423], [2.463, 0.192, 18.592], [9.204, 9.669, 22.316], [7.561, 3.342, 19.31], [7.104, 7.345, 19.844], [0.565, 9.781, 18.379], [8.254, 2.711, 15.755], [0.772, 0.525, 14.54], [9.201, 5.859, 23.856], [0.452, 1.754, 23.426], [5.705, 9.672, 22.32], [4.02, 4.096, 17.878], [5.703, 5.863, 23.852], [2.49, 6.081, 16.49], [0.26, 7.067, 17.868], [6.526, 3.233, 16.859], [7.456, 0.286, 22.028], [5.703, 3.05, 23.8], [9.204, 3.046, 23.808], [2.202, 9.675, 22.317], [2.2, 8.302, 23.789], [0.452, 8.262, 21.836], [7.454, 7.008, 23.425], [0.452, 0.289, 22.03], [9.203, 4.418, 22.333], [7.463, 3.009, 21.847], [5.699, 8.304, 23.795], [1.688, 5.549, 13.705], [3.954, 8.263, 21.837], [5.739, 3.65, 20.125], [3.944, 7.985, 19.811], [8.812, 3.563, 17.665], [5.663, 10.371, 16.375], [6.416, 10.285, 14.634], [0.696, 4.566, 18.198], [7.458, 8.258, 21.838], [3.952, 5.536, 22.04], [2.224, 9.367, 20.246], [3.957, 0.289, 22.032], [5.703, 4.424, 22.33], [2.205, 3.049, 23.8], [5.624, 6.092, 16.509], [2.108, 1.817, 19.711], [8.017, 3.526, 13.954], [0.451, 7.01, 23.422], [5.305, 6.603, 20.004], [9.726, 9.515, 15.099], [9.202, 0.602, 23.846], [9.265, 4.146, 20.198], [7.455, 5.535, 22.039], [2.2, 4.422, 22.329], [3.955, 3.011, 21.843], [9.903, 1.672, 19.414], [2.843, 2.134, 14.208], [8.368, 6.298, 16.464], [1.658, 1.295, 11.69], [6.964, 7.351, 16.367], [7.366, 5.377, 18.953], [9.501, 9.411, 13.14], [1.916, 6.87, 14.951], [0.6, 8.077, 15.167], [8.242, 2.824, 12.379], [2.247, 6.882, 19.415], [9.755, 0.577, 16.683], [8.039, 0.893, 14.863], [9.211, 9.537, 20.093], [1.688, 6.006, 18.002], [6.788, 8.219, 17.986], [6.069, 7.983, 14.845], [0.632, 1.587, 16.03], [9.291, 0.274, 18.659], [2.014, 1.331, 16.983], [2.005, 0.903, 13.328], [5.21, 4.387, 16.606], [2.316, 4.268, 20.257], [5.366, 1.41, 14.091]]}, "structure_after_r2SCAN": {"cell_angstrom": [10.5, 10.5, 29.0], "elements": "O O O O O Si Si O Si Si Si Si O O O O O O Si O O O Si O Si Si O Si Si O O O O O O Si O O O O Si O O O O Si Si Si O O O Si Si Si O O O O O O O Si O O O Si O O Si Si O O Hf Hf O Hf Hf O Hf O O O O O Hf O O O O Hf O O Hf Hf Hf Hf Hf O Hf O O Hf Hf O O O O O O O O Hf O O Hf O Hf O O O O O Hf O O Hf O O O O O Hf O O O O Hf O Hf O O O Hf O O O O O Ge O O Ti O Ge O O O O Ge O O Ge Ti O Ge Ge O O", "tags": "111000101010110100111100010011000101110011101011010100111101110001110000212121122211121111122121111122212111222222222221211111122122211121121222111111111111111111111111", "positions_angstrom": [[7.268, 0.579, 9.668], [1.204, 7.957, 9.61], [9.888, 5.574, 12.696], [3.056, 2.138, 5.266], [9.836, 2.84, 7.559], [6.588, 8.017, 8.516], [8.85, 5.47, 11.445], [6.633, 6.939, 7.312], [2.776, 8.247, 9.311], [5.746, 5.693, 6.824], [4.388, 3.525, 10.873], [9.728, 3.36, 6.005], [9.403, 9.775, 10.428], [5.299, 8.943, 12.916], [7.892, 8.933, 8.361], [2.992, 9.75, 12.796], [4.562, 0.267, 6.434], [6.863, 2.815, 7.499], [5.89, 6.207, 11.144], [0.869, 3.493, 11.969], [6.878, 2.145, 11.762], [6.25, 7.305, 9.968], [1.737, 2.535, 6.1], [1.404, 1.349, 7.176], [3.181, 6.99, 6.679], [0.515, 6.501, 9.845], [0.522, 5.616, 8.508], [4.098, 9.515, 7.3], [9.093, 10.235, 11.953], [5.019, 0.211, 11.104], [2.936, 9.624, 8.452], [5.341, 8.984, 8.19], [10.031, 4.957, 6.13], [9.504, 1.302, 12.139], [1.696, 6.51, 6.278], [1.509, 2.519, 10.828], [3.666, 8.42, 10.677], [3.66, 7.554, 14.472], [3.284, 7.019, 8.314], [5.412, 4.876, 8.185], [4.208, 9.48, 11.787], [0.578, 1.994, 9.611], [4.904, 5.038, 10.654], [1.871, 3.975, 6.869], [4.505, 3.045, 12.392], [6.883, 3.196, 5.904], [0.908, 5.068, 12.376], [4.608, 2.409, 13.897], [3.531, 8.483, 6.178], [4.936, 3.591, 14.928], [0.426, 2.668, 5.144], [5.069, 7.517, 13.743], [5.512, 3.273, 8.299], [0.095, 1.511, 8.132], [9.448, 6.468, 10.3], [7.338, 5.857, 11.77], [1.402, 5.84, 11.029], [8.82, 3.886, 11.06], [6.562, 4.777, 5.775], [2.872, 3.264, 10.337], [7.433, 10.164, 12.113], [8.516, 10.18, 9.136], [9.449, 0.382, 8.034], [4.343, 6.039, 6.099], [8.344, 2.953, 5.297], [6.567, 0.71, 11.126], [5.361, 2.742, 9.808], [5.074, 6.529, 12.508], [0.892, 5.282, 6.97], [4.426, 1.811, 6.057], [4.299, 2.592, 7.48], [5.72, 2.302, 5.209], [7.847, 1.2, 23.215], [0.987, 2.699, 19.577], [2.594, 0.057, 23.634], [0.743, 7.71, 19.409], [4.346, 1.207, 23.214], [6.13, 8.76, 19.968], [9.622, 5.094, 17.89], [2.591, 5.31, 23.642], [0.844, 2.46, 21.636], [9.594, 7.75, 23.584], [4.784, 0.753, 18.659], [4.274, 8.769, 18.01], [4.268, 2.584, 19.426], [6.099, 0.057, 23.638], [7.837, 0.54, 18.486], [8.357, 8.449, 15.592], [10.597, 2.661, 15.345], [6.153, 9.863, 18.164], [9.576, 6.463, 19.502], [0.842, 4.986, 21.827], [4.342, 6.46, 23.212], [2.821, -0.29, 18.393], [9.595, 9.118, 22.105], [7.916, 2.877, 19.132], [7.52, 6.863, 19.636], [0.924, 9.274, 18.142], [8.57, 2.366, 15.644], [1.013, 0.26, 14.418], [9.592, 5.308, 23.645], [0.844, 1.203, 23.215], [6.096, 9.122, 22.109], [4.314, 3.758, 17.763], [6.094, 5.313, 23.641], [2.888, 5.657, 16.284], [0.731, 6.497, 17.681], [6.86, 2.893, 16.805], [7.847, -0.265, 21.817], [6.094, 2.499, 23.589], [9.595, 2.495, 23.597], [2.593, 9.124, 22.106], [2.591, 7.752, 23.578], [0.843, 7.712, 21.625], [7.845, 6.458, 23.214], [0.843, -0.261, 21.819], [9.594, 3.868, 22.122], [7.854, 2.458, 21.636], [6.09, 7.753, 23.584], [1.85, 5.417, 13.616], [4.345, 7.712, 21.626], [6.099, 3.181, 19.941], [4.353, 7.494, 19.594], [9.218, 3.065, 17.526], [5.988, 10.056, 16.235], [6.662, 9.996, 14.479], [1.119, 4.004, 17.962], [7.849, 7.707, 21.628], [4.343, 4.985, 21.829], [2.604, 8.849, 20.014], [4.348, -0.262, 21.822], [6.094, 3.873, 22.119], [2.596, 2.498, 23.589], [5.982, 5.742, 16.38], [2.487, 1.29, 19.556], [8.268, 3.301, 13.921], [0.842, 6.46, 23.211], [5.722, 6.129, 19.785], [9.987, 9.259, 14.965], [9.593, 0.052, 23.635], [9.666, 3.64, 19.994], [7.846, 4.984, 21.828], [2.591, 3.871, 22.118], [4.346, 2.46, 21.632], [10.277, 1.114, 19.331], [3.057, 1.9, 14.168], [8.725, 5.864, 16.314], [1.834, 1.144, 11.605], [7.339, 6.966, 16.191], [7.779, 4.906, 18.772], [9.715, 9.223, 13.002], [2.173, 6.645, 14.919], [0.864, 7.848, 15.116], [8.441, 2.702, 12.306], [2.691, 6.352, 19.213], [10.066, 0.259, 16.562], [8.311, 0.562, 14.751], [9.589, 8.997, 19.878], [2.172, 5.406, 17.825], [7.182, 7.817, 17.815], [6.337, 7.677, 14.717], [0.938, 1.293, 15.924], [9.639, -0.218, 18.503], [2.315, 0.957, 16.859], [2.212, 0.721, 13.226], [5.547, 4.053, 16.524], [2.67, 3.75, 20.053], [5.563, 1.106, 13.957]]}, "run_times": ["melt and quench of 2 cells with the learned potential PET-MAD, 64 runs (168 atoms): 2,478 to 6,967 s each on 4 vCPUs (AMD EPYC, Intel Xeon).", "r²SCAN relaxation, 127 runs (168 atoms): 91 to 1,007 s each on 16 vCPUs (AMD EPYC, Intel Xeon).", "HSE06 single point, 4 runs (168 atoms): 656 to 1,028 s each on 16 vCPUs (AMD EPYC, Intel Xeon)."]}